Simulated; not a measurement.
{"material": "amorphous SiO₂/largely crystalline HfO₂ with an oxide layer of 50% Cs and 50% Tl", "family": "dipole layers between amorphous silica and largely crystalline hafnia", "design": {"dopant": "Tl", "codopant": "Cs", "share": 50}, "added_cations_1e14_per_cm2": {"Cs": 3.63, "Tl": 3.63}, "method": "Learned potentials made this structure. NEP89 quenched the two films, and PET-MAD relaxed them, and then, with every mass set to 25 u, melted the middle of the stack at 5000 K, held it at 3200 K for 4.5 ps, cooled it to 1400 K in 9 ps and then to 100 K, and relaxed it. r²SCAN at 500 eV (PAW, Γ point, dipole correction) then relaxed it for up to 12 steps, towards 0.12 eV/Å. Atoms tagged 0 stayed where the potentials put them, and those tagged 2 moved as one body. The undoped stacks' and crystalline oxides' values were calculated beforehand in the DFT code, with the same PAW files. A threshold shift is the vacuum step of a blank, which is the same stack with a layer of HfO₂, less this stack's.", "check_against_measurements": "This method missed its check: for six elements, differences between mean shifts were 0.32 V off, where 0.25 was allowed and predicting no change gives 0.44. That supports a large change's direction, and not its size. The other quantities are unchecked. No measured shift was compared for Cs. No measured shift was compared for Tl.", "limits": "There is no silicon channel, gate metal or fixed charge, and the layer was put at the interface by hand. The potentials have no explicit long-range electrostatics. PET-MAD's energies favour large dipoles more than r²SCAN's do, so it probably exaggerates differences between layers. The slab's free faces can set its gap. The melt's height is fixed by an assumed volume for each oxide, which the added thickness mostly repeats.", "note": "This is one small glass. Its step scatters from glass to glass by 0.6 to 1.2 V, depending on the layer, so only the mean of many is a prediction. A state's shares are as the DFT code divides it among the atoms, and another division would give other shares.", "zero_of_the_shifts": "The blank only adds HfO₂ to HfO₂, which should shift nothing, yet its vacuum step lies 0.26 ± 0.05 V from that of the stack with no layer, for an unknown cause. So the zero of these shifts is unsure by about that much, and those from the blank were mostly more negative than the measured ones.", "threshold_shift_of_all_cells_V": {"mean": -1.722, "standard_error": 0.103, "cells": 122, "mean_from_the_stack_with_no_layer": -1.457}, "r2SCAN": {"vacuum_step_hafnia_less_silica_eV": 0.437, "slab_gap_eV": 2.873, "highest_filled_state_shares": {"O": 0.85, "Si": 0.0, "Hf": 0.05, "Tl": 0.09, "Cs": 0.01}, "lowest_empty_state_shares": {"O": 0.6, "Si": 0.3, "Hf": 0.0, "Tl": 0.05, "Cs": 0.05}, "threshold_shift_V": -1.806, "largest_force_left_eV_per_angstrom": 0.094, "dopants": {"Cs": {"effective_coordination_number": 4.68, "oxygen_bond_angstrom": 3.092, "share_of_its_oxygens_on_Si": 0.53, "share_of_its_oxygens_on_Hf": 0.47}, "Tl": {"effective_coordination_number": 2.99, "oxygen_bond_angstrom": 2.523, "share_of_its_oxygens_on_Si": 0.09, "share_of_its_oxygens_on_Hf": 0.91}}, "Si_O_Si_bridges": 46, "oxygens_on_one_Si": 3, "O_O_bonds": 0}, "structure_from_the_learned_potentials": {"cell_angstrom": [10.5, 10.5, 30.0], "elements": "O O Si O O O O Si Si O O Si O O O Si O O Si Si Si O O Si O O O Si O O Si Si O O O O O Si Si O O O Si Si O O Si O O Si O O O O O O O O O Si O Si Si O O O O Si Si O O Si Hf O O O Hf Hf O O O Hf O Hf O Hf Hf O O Hf Hf O O O O Hf O O O O Hf Hf O Hf Hf O O O O O O O O O Hf Hf Hf Hf O O O O O Hf O O Hf O O O O Hf O O O Hf Hf O O O Hf O O O Tl Cs O Tl Tl O Tl Cs O Cs O Cs", "tags": "100010111010110001101101111100110011101101010001000101011110010100001000112212121111212222222122211212122112112211121222122111111112122211221221111111111111", "positions_angstrom": [[10.02, 2.988, 10.238], [0.514, 7.755, 8.108], [7.578, 5.099, 6.147], [5.448, 2.96, 7.501], [10.372, 0.56, 11.152], [6.96, 9.418, 5.93], [7.823, 6.537, 11.773], [8.895, 3.361, 11.322], [2.594, 0.583, 9.453], [1.35, 4.02, 5.562], [1.323, 9.325, 12.938], [0.034, 3.964, 6.547], [1.368, 1.586, 9.23], [3.945, 9.327, 12.758], [3.249, 5.728, 5.793], [6.077, 6.374, 8.4], [7.47, 6.648, 5.573], [9.918, 6.239, 9.964], [10.411, 1.484, 9.839], [3.808, 7.034, 6.557], [6.0, 3.454, 10.67], [7.594, 3.714, 10.412], [5.039, 7.69, 5.728], [8.912, 0.446, 11.878], [10.207, 7.347, 12.342], [7.882, 0.086, 10.698], [5.943, 1.804, 10.636], [6.273, 6.153, 11.536], [6.71, 7.757, 7.834], [0.316, 5.029, 7.738], [6.458, 0.348, 9.952], [2.572, 9.381, 11.934], [4.504, 6.445, 7.931], [2.979, 3.756, 7.634], [8.628, 2.056, 12.324], [2.686, 0.213, 11.02], [9.494, 4.676, 12.094], [4.164, 3.02, 8.458], [9.381, 6.232, 11.509], [10.321, 8.313, 14.874], [4.05, 3.232, 5.31], [1.971, 5.985, 9.539], [5.555, 2.891, 5.894], [10.35, 8.681, 13.349], [9.461, 0.794, 8.741], [3.743, 1.508, 8.866], [9.966, 0.881, 7.211], [5.507, 9.659, 10.578], [0.534, 10.145, 6.899], [2.902, 4.169, 6.042], [2.411, 9.718, 8.638], [6.078, 6.204, 9.954], [6.595, 4.036, 5.382], [5.84, 4.582, 11.925], [0.008, 2.388, 6.934], [6.527, 9.716, 13.104], [5.413, 7.361, 12.153], [2.566, 5.604, 12.22], [2.483, 8.074, 10.947], [0.559, 6.25, 8.749], [9.084, 4.483, 5.981], [5.485, 9.042, 12.17], [1.488, 8.949, 7.552], [4.71, 3.839, 9.756], [8.576, 0.774, 6.401], [6.12, 1.372, 5.719], [6.996, 5.216, 7.682], [7.029, 0.372, 6.656], [2.389, 6.491, 10.998], [2.605, 8.134, 6.666], [6.599, 0.377, 8.28], [6.583, 7.89, 6.209], [4.903, 0.445, 17.517], [3.174, 9.046, 21.026], [6.485, 5.551, 24.682], [1.566, 0.303, 22.876], [3.964, 3.641, 20.472], [2.677, 9.05, 23.158], [6.495, 1.701, 17.419], [9.343, 3.801, 22.678], [8.268, 0.354, 19.028], [1.633, 5.731, 18.823], [3.273, 10.314, 18.789], [9.319, 3.763, 20.576], [4.043, 2.053, 24.646], [1.696, 9.052, 19.477], [0.091, 0.299, 24.263], [4.096, 0.304, 22.682], [9.292, 2.052, 24.638], [2.68, 2.052, 23.167], [7.927, 5.55, 23.154], [9.29, 5.555, 24.634], [6.487, 9.046, 24.683], [4.512, 2.108, 18.892], [1.234, 2.051, 24.69], [5.342, 0.297, 24.267], [4.094, 3.8, 22.683], [0.478, 10.472, 18.838], [2.91, 4.182, 18.812], [6.813, 3.798, 22.875], [4.148, 7.065, 20.583], [5.34, 7.298, 24.26], [0.058, 5.307, 20.065], [5.341, 3.799, 24.268], [7.929, 2.05, 23.16], [5.897, 7.626, 19.832], [2.987, 7.317, 18.96], [1.564, 3.801, 22.877], [2.842, 5.529, 21.053], [5.467, 2.243, 21.022], [9.341, 7.299, 22.671], [6.813, 0.299, 22.873], [0.022, 2.273, 20.1], [8.304, 7.324, 18.877], [6.775, 1.932, 19.447], [0.088, 3.8, 24.266], [7.146, 9.069, 19.133], [2.677, 5.552, 23.16], [1.233, 5.553, 24.684], [9.345, 0.304, 22.675], [0.331, 9.081, 20.977], [4.091, 7.298, 22.676], [6.486, 2.047, 24.686], [4.107, 0.579, 20.57], [7.762, 3.797, 19.205], [8.209, 5.685, 21.03], [9.721, 0.4, 20.444], [2.771, 2.034, 21.054], [5.264, 5.231, 20.275], [0.456, 7.55, 18.938], [6.214, 9.308, 17.335], [0.088, 7.3, 24.258], [8.266, 8.988, 20.949], [1.56, 7.301, 22.866], [4.043, 9.048, 24.633], [7.927, 9.049, 23.152], [6.906, 5.761, 19.241], [8.193, 1.972, 21.062], [6.811, 7.3, 22.865], [1.235, 9.047, 24.683], [9.601, 7.344, 20.516], [9.292, 9.051, 24.628], [4.042, 5.553, 24.638], [9.237, 9.869, 13.03], [9.536, 6.5, 16.469], [5.24, 1.67, 13.792], [6.224, 5.679, 17.441], [1.59, 2.015, 17.959], [4.68, 3.95, 16.83], [1.122, 5.566, 16.974], [6.382, 7.426, 15.707], [1.369, 4.198, 14.431], [5.849, 10.477, 19.783], [2.646, 8.48, 15.759], [3.919, 0.623, 15.94], [8.85, 0.46, 16.127]]}, "structure_after_r2SCAN": {"cell_angstrom": [10.5, 10.5, 30.0], "elements": "O O Si O O O O Si Si O O Si O O O Si O O Si Si Si O O Si O O O Si O O Si Si O O O O O Si Si O O O Si Si O O Si O O Si O O O O O O O O O Si O Si Si O O O O Si Si O O Si Hf O O O Hf Hf O O O Hf O Hf O Hf Hf O O Hf Hf O O O O Hf O O O O Hf Hf O Hf Hf O O O O O O O O O Hf Hf Hf Hf O O O O O Hf O O Hf O O O O Hf O O O Hf Hf O O O Hf O O O Tl Cs O Tl Tl O Tl Cs O Cs O Cs", "tags": "100010111010110001101101111100110011101101010001000101011110010100001000112212121111212222222122211212122112112211121222122111111112122211221221111111111111", "positions_angstrom": [[10.003, 2.954, 10.255], [0.514, 7.755, 8.108], [7.578, 5.099, 6.147], [5.448, 2.96, 7.501], [10.338, 0.522, 11.172], [6.96, 9.418, 5.93], [7.868, 6.527, 11.742], [8.883, 3.316, 11.347], [2.599, 0.576, 9.47], [1.35, 4.02, 5.562], [1.378, 9.275, 12.916], [0.034, 3.964, 6.547], [1.358, 1.563, 9.261], [4.027, 9.371, 12.77], [3.249, 5.728, 5.793], [6.077, 6.374, 8.4], [7.47, 6.648, 5.573], [9.928, 6.2, 9.955], [10.4, 1.45, 9.872], [3.808, 7.034, 6.557], [5.998, 3.466, 10.687], [7.594, 3.701, 10.428], [5.039, 7.69, 5.728], [8.862, 0.378, 11.9], [10.288, 7.279, 12.324], [7.897, 0.084, 10.641], [5.933, 1.814, 10.641], [6.307, 6.186, 11.537], [6.71, 7.757, 7.834], [0.316, 5.029, 7.738], [6.457, 0.366, 9.952], [2.65, 9.367, 11.951], [4.504, 6.445, 7.931], [2.979, 3.756, 7.634], [8.6, 2.007, 12.334], [2.704, 0.197, 11.026], [9.493, 4.634, 12.107], [4.164, 3.02, 8.458], [9.417, 6.186, 11.51], [10.395, 8.254, 14.853], [4.05, 3.232, 5.31], [1.984, 6.019, 9.516], [5.555, 2.891, 5.894], [10.414, 8.619, 13.333], [9.461, 0.794, 8.741], [3.743, 1.508, 8.866], [9.966, 0.881, 7.211], [5.497, 9.668, 10.527], [0.534, 10.145, 6.899], [2.902, 4.169, 6.042], [2.411, 9.718, 8.638], [6.073, 6.23, 9.954], [6.595, 4.036, 5.382], [5.846, 4.619, 11.916], [0.008, 2.388, 6.934], [6.63, 9.895, 12.944], [5.518, 7.436, 12.161], [2.639, 5.543, 12.162], [2.61, 8.057, 10.959], [0.559, 6.25, 8.749], [9.084, 4.483, 5.981], [5.544, 9.117, 12.138], [1.488, 8.949, 7.552], [4.722, 3.849, 9.744], [8.576, 0.774, 6.401], [6.12, 1.372, 5.719], [6.996, 5.216, 7.682], [7.029, 0.372, 6.656], [2.443, 6.481, 10.98], [2.605, 8.134, 6.666], [6.599, 0.377, 8.28], [6.583, 7.89, 6.209], [4.68, 0.442, 17.491], [2.948, 9.091, 21.004], [6.264, 5.59, 24.668], [1.344, 0.342, 22.862], [3.77, 3.674, 20.466], [2.456, 9.089, 23.144], [6.282, 1.674, 17.358], [9.121, 3.84, 22.664], [8.032, 0.374, 19.012], [1.437, 5.764, 18.851], [3.021, 10.395, 18.763], [9.084, 3.79, 20.568], [3.821, 2.092, 24.632], [1.463, 9.094, 19.461], [-0.131, 0.338, 24.249], [3.874, 0.342, 22.668], [9.07, 2.091, 24.624], [2.458, 2.091, 23.153], [7.705, 5.589, 23.14], [9.068, 5.594, 24.62], [6.265, 9.085, 24.669], [4.338, 2.177, 18.844], [1.012, 2.09, 24.676], [5.12, 0.336, 24.253], [3.872, 3.839, 22.669], [0.22, 10.491, 18.82], [2.741, 4.239, 18.788], [6.591, 3.837, 22.861], [3.918, 7.11, 20.586], [5.119, 7.336, 24.247], [-0.177, 5.328, 20.031], [5.119, 3.838, 24.254], [7.707, 2.088, 23.146], [5.676, 7.659, 19.863], [2.773, 7.365, 18.944], [1.342, 3.84, 22.863], [2.597, 5.577, 21.021], [5.249, 2.26, 20.995], [9.119, 7.338, 22.657], [6.592, 0.338, 22.859], [-0.208, 2.304, 20.087], [8.068, 7.351, 18.865], [6.554, 1.954, 19.396], [-0.133, 3.839, 24.252], [6.904, 9.092, 19.142], [2.455, 5.591, 23.146], [1.011, 5.592, 24.67], [9.123, 0.343, 22.662], [0.112, 9.11, 20.965], [3.87, 7.337, 22.662], [6.264, 2.086, 24.673], [3.882, 0.616, 20.565], [7.518, 3.834, 19.204], [7.991, 5.721, 21.015], [9.476, 0.427, 20.439], [2.561, 2.081, 21.026], [5.047, 5.281, 20.323], [0.229, 7.579, 18.913], [5.965, 9.272, 17.335], [-0.134, 7.339, 24.244], [8.045, 9.028, 20.928], [1.338, 7.34, 22.852], [3.822, 9.087, 24.619], [7.705, 9.088, 23.138], [6.668, 5.789, 19.274], [7.965, 1.999, 21.036], [6.589, 7.339, 22.851], [1.013, 9.086, 24.669], [9.374, 7.376, 20.5], [9.071, 9.09, 24.614], [3.82, 5.592, 24.624], [9.266, 9.762, 12.995], [9.442, 6.557, 16.518], [5.403, 1.761, 14.008], [5.944, 5.675, 17.483], [1.292, 2.047, 17.991], [4.314, 3.963, 16.868], [0.982, 5.589, 16.973], [6.259, 7.307, 15.796], [1.315, 4.233, 14.434], [5.604, 10.506, 19.745], [2.692, 8.295, 15.793], [3.765, 0.568, 15.868], [8.68, 0.212, 16.15]]}, "run_times": ["melt and quench of 2 cells with the learned potential PET-MAD, 64 runs (156 atoms): 1,880 to 4,487 s each on 4 vCPUs (AMD EPYC, Intel Xeon).", "r²SCAN relaxation, 124 runs (156 atoms): 123 to 1,184 s each on 16 vCPUs (AMD EPYC, Intel Xeon).", "HSE06 single point, 4 runs (156 atoms): 455 to 1,571 s each on 16 vCPUs (AMD EPYC, Intel Xeon)."]}